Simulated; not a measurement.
{"formula": "Lu5In3", "space_group": "P6_3/mcm", "property": "relaxed structure and ground state", "method": {"name": "r²SCAN+rVV10", "program": "dft", "in_general": "The crystal is relaxed with density functional theory in a plane-wave PAW code, using r²SCAN+rVV10, with spin. That is r²SCAN, a meta-GGA functional, with the nonlocal rVV10 term for dispersion forces. DFT starts from a learned potential's guess (PET-MAD or PET-OMat) where that lies near the starting structure, and from the starting structure too where the guess goes far. A few collinear magnetic orders are tried wherever a moment survives, and the relaxation keeps the starting symmetry unless such an order lowers it. All this is at 0 K, for perfectly ordered crystals, without zero-point energy, spin–orbit coupling or a Hubbard U."}, "structure": {"cell": {"a": 8.783, "c": 6.328}, "sites": [["Lu", "4d", "1/3", "2/3", 0], ["Lu", "6g", 0.2363, 0, 0.25], ["In", "6g", 0.5987, 0, 0.25]], "relaxed_in": "r²SCAN+rVV10", "starting_structure": "a calculated one from the Materials Project", "before_relaxation": {"space_group": "P6_3/mcm", "cell": {"a": 8.863, "c": 6.501}, "sites": [["Lu", "4d", "1/3", "2/3", 0], ["Lu", "6g", 0.2491, 0, 0.25], ["In", "6g", 0.6073, 0, 0.25]]}}, "values": {"volume_Å3_per_atom": 26.42, "density_g_per_cm3": 9.58, "formation_energy_eV_per_atom": -0.453, "cohesive_energy_eV_per_atom": 4.31, "band_gap_eV": 0.0, "magnetic_order": "none"}, "notes_on_the_results": {"notes": ["Relaxed Lu₅In₃: space group P6_3/mcm, 16 atoms in the primitive cell, 26.42 Å³ per atom, 9.58 g/cm³", "Neighbours: Lu1 has 6 In at 3.11 Å and 8 Lu (2 at 3.16 and 6 at 3.78 Å). Lu2 has 5 In (2 at 3.07, 1 at 3.18 and 2 at 3.48 Å) and 10 Lu (2 at 3.60 and 8 at 3.78 Å). In has 9 Lu at 3.07 to 3.48 Å and 2 In at 3.61 Å.", "Formation energy: −0.453 eV per atom, from hcp Lu (space group P6_3/mmc, ferromagnetic in r²SCAN+rVV10, unlike the real metal; the moments lower it by about 25 meV per atom) and fcc In (space group Fm-3m).", "Magnetism: no moments. No lower state came from starting with parallel or opposed spins.", "Band gap (r²SCAN+rVV10): none, so it is a metal. The density of states at the Fermi level, averaged over about 0.1 eV, is 1.02 per eV per atom."]}, "run_times": {"this_calculation": ["r²SCAN+rVV10 single point, 2 runs (16 atoms): 18 s (96 k-points, light settings) and 61 s (36 k-points, spin-polarised) on 4 vCPUs (AMD EPYC).", "r²SCAN+rVV10 single point, 15 runs: from 10 s to 81 s (both of those: 16 atoms, 96 k-points, spin-polarised, light settings) on 16 vCPUs, summing to 10 min.", "r²SCAN+rVV10 relaxation (16 atoms, 150 k-points, 5 steps): 14 s on 16 vCPUs (AMD EPYC).", "r²SCAN+rVV10 single point with band energies (16 atoms, 175 k-points, bands at 78 k-points): 43 s on 16 vCPUs (Intel Xeon).", "Together these used 3.1 vCPU-hours."]}}